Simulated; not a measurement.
{"material": "Ba₀.₅Pb₀.₅TiO₃/BaTiO₃ on Ca₀.₅Pb₀.₅HfO₃(001)", "family": "junctions of perovskite oxides", "design": {"substrate": "Ca0.5Pb0.5HfO3", "face": "001", "first": "Ba0.5Pb0.5TiO3", "second": "BaTiO3"}, "junction": "Ba₀.₅Pb₀.₅TiO₃/BaTiO₃ on Ca₀.₅Pb₀.₅HfO₃(001)", "structure": "perovskite", "substrate": "Ca₀.₅Pb₀.₅HfO₃", "face": "(001)", "method": {"program": "dft", "version": "0.2.0 for most permittivities and relaxations of superlattices", "settings": "PAW at 520 eV. Each layer is relaxed in r²SCAN as a strained bulk crystal. Its band edges are those of a dielectric-dependent hybrid, which is PBE0 with its share of exact exchange set once to the inverse of the layer's electronic permittivity in r²SCAN. r²SCAN adds the shifts from a finer k-mesh and from spin–orbit coupling. The potentials at the atoms of an r²SCAN superlattice line up the two layers, whose middles are held while the interfaces relax, and the barriers are the mean of its two interfaces'."}, "check_against_measurements": {"summary": "The barrier for holes was compared with five measured junctions (Schafranek et al., 2011; Treske et al., 2015; Baniecki et al., 2017; Kim et al., 2019; Hoffmann et al., 2026), which are too few for a verdict. Two of the five are photoemission values that their authors think 0.3 and 0.4 eV too small, and two more junctions were left out since laboratories disagree. Its mean error was 0.58 eV in a value, more than the measured values' mean size of 0.34 eV, and 0.43 eV in a change between two junctions, which beats predicting no change (0.73 eV) only through one of the five. Two barriers calculated as 1.1 eV were measured as 0.16 and 0.30 eV, and one calculated as −0.54 eV as 0.15 eV. HSE06, which hadn't been chosen beforehand, did better on the same five, with 0.37 eV in a value and 0.16 eV in a change. The barrier for electrons did worse than predicting no change, with a mean error of 1.2 eV on six junctions, whose values were derived from valence offsets and gaps, or from tunnelling fits that their authors call underestimates (Kim et al., 2017 and 2019; Cho et al., 2021). Alloys and the gaps are unchecked.", "properties": {"barrier for holes": {"bar": "missed, with too few cases, an error in a change of 0.43 eV, against a bar of 0.35 and 0.73 for predicting no change, and an error in a value of 0.58 eV, against a bar of 0.17", "least_change_taken_as_resolved": "0.75 eV"}}, "failed": {"barrier for electrons": "an error in a change of 0.83 eV, against a bar of 0.13 and 0.27 for predicting no change"}}, "warnings": "An alloy is one small ordered cell, the interfaces are undoped, and the atoms don't vibrate. Whether a layer could be grown, or would relax its strain, separate or take another structure, is untested. Each bulk layer keeps a centre of inversion, so a ferroelectric is calculated unpolarised. The superlattice's free planes can polarise. In five junctions with a titanate, barring their moves in the plane changed the r²SCAN line-up by up to 0.05 eV. Relaxed in the DFT code's r²SCAN, eleven alloys' lattice constants lay from 0.1% below to 0.8% above the interpolated ones, so an alloy's strains can be out by that much. Two B cations in equal amounts are in rock-salt order, whose gap may be far from a random alloy's. The layers share an AO plane at one interface and a BO₂ plane at the other, and the barriers are the mean of the two. Those planes leave no charge even where the cations' valences differ, so any electron gas is left out.", "definitions": "The barrier for electrons is the second layer's conduction edge less the first's, and that for holes is the first's valence edge less the second's. Of the four methods, the last is the result, and the only one that the check against measurements speaks of. The substrate only sets the lattice in the plane. Strain is positive under tension, against a lattice that in an alloy is interpolated linearly between calculated ones.", "barriers_from_the_first_layer_into_the_second_eV": {"r²SCAN": {"electrons": -0.049, "holes": 0.214}, "HSE06": {"electrons": -0.092, "holes": 0.484}, "dielectric-dependent hybrid": {"electrons": -0.028, "holes": 0.472}, "that hybrid with spin–orbit coupling": {"electrons": -0.013, "holes": 0.477}}, "calculated_alignment": "between straddling and staggered, as one barrier is under 0.1 eV", "layers": [{"material": "Ba₀.₅Pb₀.₅TiO₃", "is_an_ordered_model_of_an_alloy": true, "strains_along_the_cell_vectors_in_the_plane_percent": [2.16, 2.16], "principal_strains_in_the_plane_percent": [2.16, 2.16], "strain_along_the_growth_percent": -1.52, "mean_bonds_A": {"Ti–O": 2.001}, "mean_B_O_B_angles_degrees": {"in the plane": 179.3, "across the plane": 180.0}, "electronic_permittivity_r2scan": 6.77, "share_of_exact_exchange": 0.148, "orbitals_of_the_edges_r2scan": {"valence": {"O 2p": 0.763, "Pb 6s": 0.236}, "conduction": {"Ti 3d": 0.998}}, "gap_eV": {"r²SCAN": 1.916, "HSE06": 2.74, "dielectric-dependent hybrid": 2.671, "that hybrid with spin–orbit coupling": 2.643}, "structure_before_relaxing_A": {"symbols": ["O", "O", "O", "O", "O", "O", "O", "O", "O", "O", "O", "O", "Ti", "Ti", "Ti", "Ti", "Ba", "Pb", "Ba", "Pb"], "cell": [[5.727, 0.0, 0.0], [0.0, 5.727, 0.0], [0.0, 0.0, 7.828057]], "positions": [[1.288575, 1.574925, -0.195679], [4.152075, 1.288575, 0.195679], [1.574925, 4.438425, -0.195679], [4.438425, 4.152075, 0.195679], [0.286383, 0.0, 1.957014], [2.577117, 2.8635, 1.957014], [1.288575, 1.574925, 4.109707], [4.152075, 1.288575, 3.71835], [1.574925, 4.438425, 4.109707], [4.438425, 4.152075, 3.71835], [-0.286383, 0.0, 5.871043], [3.149883, 2.8635, 5.871043], [0.0, 0.0, 0.0], [2.8635, 2.8635, 0.0], [0.0, 0.0, 3.914028], [2.8635, 2.8635, 3.914028], [2.8635, 0.0, 1.957014], [0.0, 2.8635, 1.957014], [2.8635, 0.0, 5.871043], [0.0, 2.8635, 5.871043]]}, "structure_after_relaxing_A": {"symbols": ["O", "O", "O", "O", "O", "O", "O", "O", "O", "O", "O", "O", "Ti", "Ti", "Ti", "Ti", "Ba", "Pb", "Ba", "Pb"], "cell": [[5.727, 0.0, 0.0], [0.0, 5.727, 0.0], [0.0, 0.0, 7.808523]], "positions": [[1.422802, 1.4407, 7.808204], [4.304226, 1.440726, 0.000357], [1.422774, 4.286274, 7.808166], [4.304198, 4.2863, 0.000319], [0.000399, -5.9e-05, 1.952131], [2.863079, 2.863524, 1.952131], [1.422802, 1.4407, 3.904581], [4.304226, 1.440726, 3.903905], [1.422774, 4.286274, 3.904618], [4.304198, 4.2863, 3.903942], [5.726601, 5.9e-05, 5.856392], [2.863921, 2.863476, 5.856392], [0.0, -0.0, 0.0], [2.8635, 2.8635, 0.0], [0.0, -0.0, 3.904262], [2.8635, 2.8635, 3.904262], [2.863426, 2.2e-05, 1.952131], [-0.00034, 2.863564, 1.952131], [2.863574, -2.2e-05, 5.856392], [0.00034, 2.863436, 5.856392]]}}, {"material": "BaTiO₃", "is_an_ordered_model_of_an_alloy": false, "strains_along_the_cell_vectors_in_the_plane_percent": [1.38, 1.38], "principal_strains_in_the_plane_percent": [1.38, 1.38], "strain_along_the_growth_percent": -0.96, "mean_bonds_A": {"Ti–O": 2.009}, "mean_B_O_B_angles_degrees": {"in the plane": 180.0, "across the plane": 180.0}, "electronic_permittivity_r2scan": 6.07, "share_of_exact_exchange": 0.165, "orbitals_of_the_edges_r2scan": {"valence": {"O 2p": 0.999}, "conduction": {"Ti 3d": 1.0}}, "gap_eV": {"r²SCAN": 2.081, "HSE06": 3.132, "dielectric-dependent hybrid": 3.115, "that hybrid with spin–orbit coupling": 3.107}, "structure_before_relaxing_A": {"symbols": ["O", "O", "O", "O", "O", "O", "O", "O", "O", "O", "O", "O", "Ti", "Ti", "Ti", "Ti", "Ba", "Ba", "Ba", "Ba"], "cell": [[5.727, 0.0, 0.0], [0.0, 5.727, 0.0], [0.0, 0.0, 7.922545]], "positions": [[1.288575, 1.574925, -0.198086], [4.152075, 1.288575, 0.198086], [1.574925, 4.438425, -0.198086], [4.438425, 4.152075, 0.198086], [0.286318, 0.0, 1.980636], [2.577182, 2.8635, 1.980636], [1.288575, 1.574925, 4.159358], [4.152075, 1.288575, 3.763187], [1.574925, 4.438425, 4.159358], [4.438425, 4.152075, 3.763187], [-0.286318, 0.0, 5.941908], [3.149818, 2.8635, 5.941908], [0.0, 0.0, 0.0], [2.8635, 2.8635, 0.0], [0.0, 0.0, 3.961272], [2.8635, 2.8635, 3.961272], [2.8635, 0.0, 1.980636], [0.0, 2.8635, 1.980636], [2.8635, 0.0, 5.941908], [0.0, 2.8635, 5.941908]]}, "structure_after_relaxing_A": {"symbols": ["O", "O", "O", "O", "O", "O", "O", "O", "O", "O", "O", "O", "Ti", "Ti", "Ti", "Ti", "Ba", "Ba", "Ba", "Ba"], "cell": [[5.727, 0.0, 0.0], [0.0, 5.727, 0.0], [0.0, 0.0, 7.91098]], "positions": [[1.431739, 1.431732, 7.910842], [4.295239, 1.431768, 0.000138], [1.431761, 4.295232, 7.910842], [4.295261, 4.295268, 0.000138], [0.000201, 0.0, 1.977745], [2.863299, 2.8635, 1.977745], [1.431739, 1.431732, 3.955628], [4.295239, 1.431768, 3.955352], [1.431761, 4.295232, 3.955628], [4.295261, 4.295268, 3.955352], [5.726799, -0.0, 5.933235], [2.863701, 2.8635, 5.933235], [0.0, -0.0, 0.0], [2.8635, 2.8635, 0.0], [0.0, -0.0, 3.95549], [2.8635, 2.8635, 3.95549], [2.863507, 1.3e-05, 1.977745], [-7e-06, 2.863513, 1.977745], [2.863493, -1.3e-05, 5.933235], [7e-06, 2.863487, 5.933235]]}}], "superlattice": {"thicknesses_A": {"Ba₀.₅Pb₀.₅TiO₃": 21.5, "BaTiO₃": 25.7}, "atoms_held": [1, 3, 6, 8, 11, 14, 17, 20, 23, 26, 29, 31, 34, 36, 39, 42, 45, 48, 51, 53, 56, 59, 63, 66, 70, 73, 76, 79, 82, 85, 89, 92, 95, 98, 102, 105, 108, 111, 115, 118], "structure_before_relaxing_A": {"symbols": ["O", "O", "O", "O", "O", "O", "O", "O", "O", "O", "O", "O", "O", "O", "O", "O", "O", "O", "O", "O", "O", "O", "O", "O", "O", "O", "O", "O", "O", "O", "O", "O", "O", "Ti", "Ti", "Ti", "Ti", "Ti", "Ti", "Ti", "Ti", "Ti", "Ti", "Ti", "Ba", "Ba", "Ba", "Pb", "Pb", "Pb", "Ba", "Ba", "Pb", "Pb", "Pb", "O", "O", "O", "O", "O", "O", "O", "O", "O", "O", "O", "O", "O", "O", "O", "O", "O", "O", "O", "O", "O", "O", "O", "O", "O", "O", "O", "O", "O", "O", "O", "O", "O", "O", "O", "O", "O", "O", "O", "Ti", "Ti", "Ti", "Ti", "Ti", "Ti", "Ti", "Ti", "Ti", "Ti", "Ti", "Ti", "Ti", "Ba", "Ba", "Ba", "Ba", "Ba", "Ba", "Ba", "Ba", "Ba", "Ba", "Ba", "Ba", "Ba"], "cell": [[5.727, 0.0, 0.0], [0.0, 5.727, 0.0], [0.0, 0.0, 47.184123]], "positions": [[1.422802, 1.4407, 47.183804], [1.422802, 1.4407, 7.808204], [1.422802, 1.4407, 15.616727], [4.304226, 1.440726, 7.80888], [4.304226, 1.440726, 15.617403], [1.422774, 4.286274, 47.183766], [1.422774, 4.286274, 7.808166], [1.422774, 4.286274, 15.616689], [4.304198, 4.2863, 7.808842], [4.304198, 4.2863, 15.617365], [0.000399, 5.726941, 1.952131], [0.000399, 5.726941, 9.760654], [0.000399, 5.726941, 17.569177], [2.863079, 2.863524, 1.952131], [2.863079, 2.863524, 9.760654], [2.863079, 2.863524, 17.569177], [1.422802, 1.4407, 3.904581], [1.422802, 1.4407, 11.713104], [1.422802, 1.4407, 19.521627], [4.304226, 1.440726, 3.903905], [4.304226, 1.440726, 11.712428], [4.304226, 1.440726, 19.520951], [1.422774, 4.286274, 3.904618], [1.422774, 4.286274, 11.713141], [1.422774, 4.286274, 19.521664], [4.304198, 4.2863, 3.903942], [4.304198, 4.2863, 11.712465], [4.304198, 4.2863, 19.520988], [5.726601, 5.9e-05, 5.856392], [5.726601, 5.9e-05, 13.664915], [2.863921, 2.863476, 5.856392], [2.863921, 2.863476, 13.664915], [2.863921, 2.863476, 21.473438], [0.0, 0.0, -0.0], [0.0, 0.0, 7.808523], [0.0, 0.0, 15.617046], [2.8635, 2.8635, 7.808523], [2.8635, 2.8635, 15.617046], [0.0, 0.0, 3.904262], [0.0, 0.0, 11.712785], [0.0, 0.0, 19.521308], [2.8635, 2.8635, 3.904262], [2.8635, 2.8635, 11.712785], [2.8635, 2.8635, 19.521308], [2.863426, 2.2e-05, 1.952131], [2.863426, 2.2e-05, 9.760654], [2.863426, 2.2e-05, 17.569177], [5.72666, 2.863564, 1.952131], [5.72666, 2.863564, 9.760654], [5.72666, 2.863564, 17.569177], [2.863574, 5.726978, 5.856392], [2.863574, 5.726978, 13.664915], [0.00034, 2.863436, 5.856392], [0.00034, 2.863436, 13.664915], [0.00034, 2.863436, 21.473438], [1.431739, 1.431732, 23.451045], [1.431739, 1.431732, 31.362025], [1.431739, 1.431732, 39.273005], [4.295239, 1.431768, 23.451321], [4.295239, 1.431768, 31.362301], [4.295239, 1.431768, 39.273281], [4.295239, 1.431768, 0.000138], [1.431761, 4.295232, 23.451045], [1.431761, 4.295232, 31.362025], [1.431761, 4.295232, 39.273005], [4.295261, 4.295268, 23.451321], [4.295261, 4.295268, 31.362301], [4.295261, 4.295268, 39.273281], [4.295261, 4.295268, 0.000138], [0.000201, 0.0, 25.428928], [0.000201, 0.0, 33.339908], [0.000201, 0.0, 41.250888], [2.863299, 2.8635, 25.428928], [2.863299, 2.8635, 33.339908], [2.863299, 2.8635, 41.250888], [1.431739, 1.431732, 27.406811], [1.431739, 1.431732, 35.317791], [1.431739, 1.431732, 43.228771], [4.295239, 1.431768, 27.406535], [4.295239, 1.431768, 35.317515], [4.295239, 1.431768, 43.228495], [1.431761, 4.295232, 27.406811], [1.431761, 4.295232, 35.317791], [1.431761, 4.295232, 43.228771], [4.295261, 4.295268, 27.406535], [4.295261, 4.295268, 35.317515], [4.295261, 4.295268, 43.228495], [5.726799, 0.0, 21.473438], [5.726799, 0.0, 29.384418], [5.726799, 0.0, 37.295398], [5.726799, 0.0, 45.206378], [2.863701, 2.8635, 29.384418], [2.863701, 2.8635, 37.295398], [2.863701, 2.8635, 45.206378], [0.0, 0.0, 23.451183], [0.0, 0.0, 31.362163], [0.0, 0.0, 39.273143], [2.8635, 2.8635, 23.451183], [2.8635, 2.8635, 31.362163], [2.8635, 2.8635, 39.273143], [2.8635, 2.8635, 0.0], [0.0, 0.0, 27.406673], [0.0, 0.0, 35.317653], [0.0, 0.0, 43.228633], [2.8635, 2.8635, 27.406673], [2.8635, 2.8635, 35.317653], [2.8635, 2.8635, 43.228633], [2.863507, 1.3e-05, 25.428928], [2.863507, 1.3e-05, 33.339908], [2.863507, 1.3e-05, 41.250888], [5.726993, 2.863513, 25.428928], [5.726993, 2.863513, 33.339908], [5.726993, 2.863513, 41.250888], [2.863493, 5.726987, 21.473438], [2.863493, 5.726987, 29.384418], [2.863493, 5.726987, 37.295398], [2.863493, 5.726987, 45.206378], [7e-06, 2.863487, 29.384418], [7e-06, 2.863487, 37.295398], [7e-06, 2.863487, 45.206378]]}, "structure_after_relaxing_A": {"symbols": ["O", "O", "O", "O", "O", "O", "O", "O", "O", "O", "O", "O", "O", "O", "O", "O", "O", "O", "O", "O", "O", "O", "O", "O", "O", "O", "O", "O", "O", "O", "O", "O", "O", "Ti", "Ti", "Ti", "Ti", "Ti", "Ti", "Ti", "Ti", "Ti", "Ti", "Ti", "Ba", "Ba", "Ba", "Pb", "Pb", "Pb", "Ba", "Ba", "Pb", "Pb", "Pb", "O", "O", "O", "O", "O", "O", "O", "O", "O", "O", "O", "O", "O", "O", "O", "O", "O", "O", "O", "O", "O", "O", "O", "O", "O", "O", "O", "O", "O", "O", "O", "O", "O", "O", "O", "O", "O", "O", "O", "Ti", "Ti", "Ti", "Ti", "Ti", "Ti", "Ti", "Ti", "Ti", "Ti", "Ti", "Ti", "Ti", "Ba", "Ba", "Ba", "Ba", "Ba", "Ba", "Ba", "Ba", "Ba", "Ba", "Ba", "Ba", "Ba"], "cell": [[5.727, 0.0, 0.0], [0.0, 5.727, 0.0], [0.0, 0.0, 47.184123]], "positions": [[1.430544, 1.434195, 47.188821], [1.422802, 1.4407, 7.808204], [1.422883, 1.440651, 15.620169], [4.304226, 1.440726, 7.80888], [4.304244, 1.440716, 15.620614], [1.430516, 4.292779, 47.188783], [1.422774, 4.286274, 7.808166], [1.422855, 4.286323, 15.620131], [4.304198, 4.2863, 7.808842], [4.304216, 4.28631, 15.620576], [0.000803, 5.726941, 1.953545], [0.000399, 5.726941, 9.760654], [6.4e-05, 5.726941, 17.574423], [2.864037, 2.863524, 1.953529], [2.863079, 2.863524, 9.760654], [2.863282, 2.863524, 17.57443], [1.421859, 1.442077, 3.906038], [1.422802, 1.4407, 11.713104], [1.421314, 1.442082, 19.52983], [4.306121, 1.442181, 3.905708], [4.304226, 1.440726, 11.712428], [4.3055, 1.44211, 19.529613], [1.421831, 4.284897, 3.906075], [1.422774, 4.286274, 11.713141], [1.421286, 4.284892, 19.529867], [4.306093, 4.284845, 3.905745], [4.304198, 4.2863, 11.712465], [4.305472, 4.284916, 19.52965], [5.726935, 5.9e-05, 5.856689], [5.726601, 5.9e-05, 13.664915], [2.864514, 2.863476, 5.85669], [2.863921, 2.863476, 13.664915], [2.863402, 2.863476, 21.483034], [0.003319, 0.0, 0.001893], [0.0, 0.0, 7.808523], [-1.2e-05, 0.0, 15.620741], [2.8635, 2.8635, 7.808523], [2.863609, 2.8635, 15.620753], [0.000355, 0.0, 3.904569], [0.0, 0.0, 11.712785], [-0.000151, 0.0, 19.531553], [2.864949, 2.8635, 3.904556], [2.8635, 2.8635, 11.712785], [2.863355, 2.8635, 19.531568], [2.864687, 2.2e-05, 1.94435], [2.863426, 2.2e-05, 9.760654], [2.863369, 2.2e-05, 17.575437], [5.728814, 2.863564, 1.978208], [5.72666, 2.863564, 9.760654], [5.72671, 2.863564, 17.568163], [2.8638, 5.726978, 5.855692], [2.863574, 5.726978, 13.664915], [0.000229, 2.863436, 5.861971], [0.00034, 2.863436, 13.664915], [8.9e-05, 2.863436, 21.457159], [1.428654, 1.434783, 23.434154], [1.431739, 1.431732, 31.362025], [1.432013, 1.431728, 39.27348], [4.29833, 1.434878, 23.434167], [4.295239, 1.431768, 31.362301], [4.295514, 1.431779, 39.273682], [4.300467, 1.435742, 0.005304], [1.428676, 4.292181, 23.434154], [1.431761, 4.295232, 31.362025], [1.432035, 4.295236, 39.27348], [4.298352, 4.292158, 23.434167], [4.295261, 4.295268, 31.362301], [4.295536, 4.295257, 39.273682], [4.300489, 4.291294, 0.005304], [-3.5e-05, 0.0, 25.41919], [0.000201, 0.0, 33.339908], [0.000716, 0.0, 41.251273], [2.86344, 2.8635, 25.419189], [2.863299, 2.8635, 33.339908], [2.863864, 2.8635, 41.25127], [1.432257, 1.431142, 27.399316], [1.431739, 1.431732, 35.317791], [1.433069, 1.431146, 43.230755], [4.294569, 1.431172, 27.399263], [4.295239, 1.431768, 35.317515], [4.295466, 1.43125, 43.230421], [1.432279, 4.295822, 27.399316], [1.431761, 4.295232, 35.317791], [1.433091, 4.295818, 43.230755], [4.294591, 4.295864, 27.399263], [4.295261, 4.295268, 35.317515], [4.295488, 4.295786, 43.230421], [5.726822, 0.0, 21.483032], [5.726854, 0.0, 29.380356], [5.726799, 0.0, 37.295398], [5.727772, 0.0, 45.206317], [2.863551, 2.8635, 29.380363], [2.863701, 2.8635, 37.295398], [2.865071, 2.8635, 45.206309], [-2.1e-05, 0.0, 23.439013], [0.0, 0.0, 31.362163], [0.000243, 0.0, 39.27375], [2.863534, 2.8635, 23.43903], [2.8635, 2.8635, 31.362163], [2.863767, 2.8635, 39.27375], [2.867708, 2.8635, 0.001872], [-0.000103, 0.0, 27.40053], [0.0, 0.0, 35.317653], [0.000856, 0.0, 43.229924], [2.863418, 2.8635, 27.400538], [2.8635, 2.8635, 35.317653], [2.864315, 2.8635, 43.229922], [2.863442, 1.3e-05, 25.425015], [2.863507, 1.3e-05, 33.339908], [2.864064, 1.3e-05, 41.25061], [5.726974, 2.863513, 25.407179], [5.726993, 2.863513, 33.339908], [5.727589, 2.863513, 41.252751], [2.863414, 5.726987, 21.494086], [2.863462, 5.726987, 29.381104], [2.863493, 5.726987, 37.295398], [2.864968, 5.726987, 45.201158], [-3.7e-05, 2.863487, 29.379], [7e-06, 2.863487, 37.295398], [0.001624, 2.863487, 45.218551]]}}, "run_times": ["r²SCAN relaxation of a strained layer in the DFT code, 4 runs (20 atoms): 22 to 62 s each on 16 vCPUs (AMD EPYC).", "r²SCAN bands and permittivity of a strained layer in the DFT code, 2 runs (20 atoms): 61 to 191 s each on 16 vCPUs (AMD EPYC).", "r²SCAN, HSE06, dielectric-dependent hybrid and spin–orbit levels of a strained layer in the DFT code, 2 runs (20 atoms): 140 to 201 s each on 16 vCPUs (AMD EPYC).", "r²SCAN relaxation of the superlattice (120 atoms): 148 s on 16 vCPUs (AMD EPYC)."]}